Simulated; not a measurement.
{"formula": "KH4C2PO6", "space_group": "P2_1", "property": "Seebeck coefficient against doping and temperature", "of": {"carriers": "holes"}, "method": {"name": "Boltzmann equation at a constant relaxation time, on r²SCAN's bands with spin–orbit coupling", "program": "The DFT code and BoltzTraP2 26.3.1", "known_error": "In our only tests with gaps over 1 eV in r²SCAN, on three oxides and TiCoSb, whose gaps reach 2.2 eV, it fell short of all 14 measured coefficients, typically by a third. Our checks add no k-points between the lines that a note describes, so a value can occasionally be off by several times what they show, above all where many bands cross near an edge, as in a supercell."}, "notes": ["Each mass is that of one parabolic band with as many holes and the same conductivity or Seebeck coefficient.", "The values without an axis are for grains of all orientations side by side. In so low a symmetry the axes are the conductivity's principal ones, which are found anew at each doping and temperature.", "While one sign of carrier conducts, the coefficient depends on how the relaxation time changes with energy, and not on its length. The second set of values has scattering in proportion to the density of states, which in doped crystals missed measurements by more, nearly always falling short, and sometimes had the wrong sign.", "Doping only moves the Fermi level in the static crystal's bands, which is crude at 10²¹ per cm³. Phonon drag and polarons are left out, and whether the crystal can be so doped or so heated isn't calculated.", "The remaining notes are on the crystal's structure and ground state.", "The gap in r²SCAN is typically 20 to 30% too narrow, by our tests."], "caution": "Some of these results are doubtful; see the notes after them.", "structure": {"cell": {"a": 7.89, "b": 4.591, "c": 8.589, "beta": 100.09}, "sites": [["K", "2a", 0.2136, 0, 0.0305], ["H", "2a", 0.0492, 0.3714, 0.7137], ["H", "2a", 0.2142, 0.2611, 0.4991], ["H", "2a", 0.3813, 0.3989, 0.4077], ["H", "2a", 0.4781, 0.1029, 0.792], ["C", "2a", 0.1343, 0.5863, 0.33], ["C", "2a", 0.2691, 0.4602, 0.4583], ["P", "2a", 0.3692, 0.5536, 0.7617], ["O", "2a", 0.0579, 0.8196, 0.3699], ["O", "2a", 0.1012, 0.4705, 0.199], ["O", "2a", 0.2129, 0.4367, 0.8205], ["O", "2a", 0.318, 0.6643, 0.583], ["O", "2a", 0.4549, 0.8095, 0.8524], ["O", "2a", 0.4941, 0.8078, 0.2454]], "relaxed_in": "r²SCAN", "starting_structure": "a measured one from the Crystallography Open Database"}, "values": {"net_doping_per_cm3": [1e+18, 1e+19, 1e+20, 1e+21], "seebeck_coefficient_microvolt_per_K": {"300 K": [762, 563, 365, 168], "600 K": [805, 607, 408, 207], "900 K": [827, 628, 430, 229]}, "seebeck_coefficient_with_scattering_by_density_of_states_microvolt_per_K": {"300 K": [721, 523, 325, 136], "600 K": [795, 597, 399, 202], "900 K": [825, 626, 428, 229]}, "seebeck_coefficient_by_axis_microvolt_per_K": {"best conducting": {"300 K": [750, 552, 353, 154], "600 K": [792, 594, 395, 194], "900 K": [813, 614, 416, 214]}, "second": {"300 K": [805, 606, 408, 208], "600 K": [831, 632, 434, 232], "900 K": [851, 652, 454, 253]}, "third": {"300 K": [752, 554, 356, 163], "600 K": [806, 608, 409, 209], "900 K": [827, 628, 430, 228]}}, "conductivity_over_relaxation_time_1e18_per_ohm_m_s": {"300 K": [0.0018, 0.018, 0.17, 1.5], "600 K": [0.00093, 0.0093, 0.092, 0.84], "900 K": [0.00063, 0.0063, 0.063, 0.58]}, "conductivity_over_relaxation_time_by_axis_1e18_per_ohm_m_s": {"best conducting": {"300 K": [0.0032, 0.032, 0.31, 2.6], "600 K": [0.0015, 0.015, 0.15, 1.3], "900 K": [0.00097, 0.0097, 0.096, 0.88]}, "second": {"300 K": [0.0011, 0.011, 0.11, 1.1], "600 K": [0.00076, 0.0076, 0.076, 0.72], "900 K": [0.00058, 0.0058, 0.058, 0.55]}, "third": {"300 K": [0.001, 0.01, 0.099, 0.81], "600 K": [0.00052, 0.0052, 0.052, 0.47], "900 K": [0.00036, 0.0036, 0.035, 0.33]}}, "fermi_level_below_the_valence_band_top_eV": {"300 K": [-0.18, -0.12, -0.06, 0.0], "600 K": [-0.42, -0.3, -0.18, -0.05], "900 K": [-0.66, -0.48, -0.3, -0.12]}, "conductivity_mass_in_electron_masses": {"300 K": [16, 16, 16, 19], "600 K": [30, 30, 30, 33], "900 K": [44, 45, 45, 48]}, "seebeck_mass_in_electron_masses": {"300 K": [8.0, 8.0, 7.9, 7.2], "600 K": [5.6, 5.6, 5.5, 5.1], "900 K": [4.4, 4.4, 4.4, 4.1]}, "highest_power_factor_over_relaxation_time_1e10_W_per_m_K2_s": {"300 K": 4.3, "600 K": 3.6, "900 K": 3.1}, "doping_at_that_power_factor_per_cm3": {"300 K": 7e+20, "600 K": 1e+21, "900 K": 1e+21}, "seebeck_coefficient_at_that_power_factor_microvolt_per_K": {"300 K": 194, "600 K": 207, "900 K": 229}, "gap_of_these_bands_eV": 5.75}, "ground_state": {"method": "r²SCAN", "program": "dft", "energy_above_hull_meV_per_atom": 101, "magnetic_order": "none"}, "notes_on_the_results": {"notes": ["The holes are so heavy that they may hop rather than move in bands, which the calculation assumes.", "The bands have a gap of 5.75 eV, against a gap of 5.75 eV without spin–orbit coupling.", "Within 0.3 eV of their top, the valence bands have maxima at Γ (one valley), at the zone-boundary point k = (0.5, 0.5, 0) (one valley, 0.07 eV lower) and at the zone-boundary point k = (0, 0, 0.5) (one valley, 0.27 eV lower). Here k is in the reciprocal axes of the conventional cell. Valleys with a barrier of under 15 meV between them count as one. Where two bands cross, the interpolation can make the crossing look like a valley.", "The sums count the calculated bands' states within 1.2 eV of the band edges, with BoltzTraP2's limit on the Fermi function's argument (fd._FD_XMAX) set to 60. For the second set, our script finds the mean squared velocity at each energy in bins of 0.005 meV, on up to eight randomly shifted k-meshes.", "BoltzTraP2 interpolated the bands from 205 k-points that symmetry leaves distinct, and misses further points near the edges by about 1 meV. The crystal's lattice planes lie up to 8.5 Å apart, so each k-point near a band edge was put on a line of 12 across the zone, at right angles to those planes. As a check, the sums were repeated with lines of half as many, and with a Fourier series that is smoother from one line to the next, each time with other random shifts. That changes the given tables of Seebeck coefficients and conductivities by 1% or less, with a coefficient's size taken as at least 86 μV/K and at most 500.", "The highest power factor is sought among the dopings of 10¹⁷ to 10²¹ per cm³ that give the coefficient the carriers' own sign, and leave the Fermi level within 0.5 eV of the gap. At 600 and 900 K it is still rising at one of those limits."]}, "run_times": {"this_property": ["r²SCAN+SOC single point with band energies, 2 runs (28 atoms, 32 k-points): 41 s (bands at 40 k-points) and 45 s (bands at 50 k-points) on 16 vCPUs (AMD EPYC).", "r²SCAN+SOC single point with band energies (28 atoms, 32 k-points, bands at 161 k-points): 3.5 min on 16 vCPUs (Intel Xeon).", "BoltzTraP2, band interpolation and Boltzmann transport, 3 runs (28 atoms, 26 bands): from 26 s to 32 s (both of those: 205 irreducible k-points) on 4 vCPUs (Intel Xeon), summing to 86 s.", "BoltzTraP2, band interpolation and search for valleys (28 atoms, 26 bands, 50 irreducible k-points): 2 s on 4 vCPUs (Intel Xeon).", "Together these used 85 vCPU-minutes."]}}